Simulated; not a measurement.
{"material": "amorphous SiO₂/largely crystalline HfO₂ with an oxide layer of 75% Nb and 25% Ca", "family": "dipole layers between amorphous silica and largely crystalline hafnia", "design": {"dopant": "Ca", "codopant": "Nb", "share": 75}, "added_cations_1e14_per_cm2": {"Ca": 1.81, "Nb": 5.44}, "method": "Learned potentials made this structure. NEP89 quenched the two films, and PET-MAD relaxed them, and then, with every mass set to 25 u, melted the middle of the stack at 5000 K, held it at 3200 K for 4.5 ps, cooled it to 1400 K in 9 ps and then to 100 K, and relaxed it. r²SCAN at 500 eV (PAW, Γ point, dipole correction) then relaxed it for up to 12 steps, towards 0.12 eV/Å. Atoms tagged 0 stayed where the potentials put them, and those tagged 2 moved as one body. The undoped stacks' and crystalline oxides' values were calculated beforehand in the DFT code, with the same PAW files. A threshold shift is the vacuum step of a blank, which is the same stack with a layer of HfO₂, less this stack's.", "check_against_measurements": "This method missed its check: for six elements, differences between mean shifts were 0.32 V off, where 0.25 was allowed and predicting no change gives 0.44. That supports a large change's direction, and not its size. The other quantities are unchecked. No measured shift was compared for Ca. No measured shift was compared for Nb.", "limits": "There is no silicon channel, gate metal or fixed charge, and the layer was put at the interface by hand. The potentials have no explicit long-range electrostatics. PET-MAD's energies favour large dipoles more than r²SCAN's do, so it probably exaggerates differences between layers. The slab's free faces can set its gap. The melt's height is fixed by an assumed volume for each oxide, which the added thickness mostly repeats.", "note": "This is one small glass. Its step scatters from glass to glass by 0.6 to 1.2 V, depending on the layer, so only the mean of many is a prediction. A state's shares are as the DFT code divides it among the atoms, and another division would give other shares.", "zero_of_the_shifts": "The blank only adds HfO₂ to HfO₂, which should shift nothing, yet its vacuum step lies 0.26 ± 0.05 V from that of the stack with no layer, for an unknown cause. So the zero of these shifts is unsure by about that much, and those from the blank were mostly more negative than the measured ones.", "threshold_shift_of_all_cells_V": {"mean": -0.289, "standard_error": 0.073, "cells": 126, "mean_from_the_stack_with_no_layer": -0.029}, "r2SCAN": {"vacuum_step_hafnia_less_silica_eV": -0.912, "slab_gap_eV": 3.07, "highest_filled_state_shares": {"Si": 0.0, "O": 0.95, "Hf": 0.05, "Nb": 0.0, "Ca": 0.0}, "lowest_empty_state_shares": {"Si": 0.01, "O": 0.32, "Hf": 0.02, "Nb": 0.65, "Ca": 0.0}, "threshold_shift_V": -0.782, "largest_force_left_eV_per_angstrom": 0.112, "dopants": {"Ca": {"effective_coordination_number": 4.84, "oxygen_bond_angstrom": 2.324, "share_of_its_oxygens_on_Si": 0.3, "share_of_its_oxygens_on_Hf": 0.5}, "Nb": {"effective_coordination_number": 4.41, "oxygen_bond_angstrom": 1.895, "share_of_its_oxygens_on_Si": 0.27, "share_of_its_oxygens_on_Hf": 0.41}}, "Si_O_Si_bridges": 43, "oxygens_on_one_Si": 10, "O_O_bonds": 0}, "structure_from_the_learned_potentials": {"cell_angstrom": [10.5, 10.5, 30.0], "elements": "Si O O O O O Si O O O O O Si Si O Si O O O Si O O O Si O Si Si Si O O Si Si O Si Si Si O O O Si Si O Si O O Si O O O O O Si O Si O O O O Si O Si O Si O O O O O O O O O O O O O O O Hf Hf O O O O O Hf Hf Hf Hf O O O O O O O Hf O Hf Hf O Hf O Hf Hf O O O O O Hf O O O O O O Hf O O O Hf O O Hf Hf O Hf O O Hf O Hf Hf O Hf O O O O O O Hf Hf Nb O O O O O O Nb Nb O O O Ca O O Nb Ca O O O O Nb O O Nb", "tags": "1101111100111111100001001000011101100010000010000010101010100010111001111112221212212121112122112122222122211121121221121211111222122122111222111111111111111111111111111", "positions_angstrom": [[9.802, 2.787, 11.644], [2.226, 5.247, 13.258], [5.498, 1.942, 7.997], [5.358, 7.136, 12.018], [9.358, 1.87, 12.903], [3.476, 7.732, 10.358], [2.458, 6.653, 9.659], [8.478, 0.226, 14.788], [8.62, 5.064, 6.898], [3.021, 6.167, 8.204], [4.524, 1.276, 12.72], [8.536, 3.636, 11.11], [4.962, 8.188, 10.848], [8.022, 1.352, 13.704], [3.701, 4.365, 15.227], [6.329, 8.372, 15.028], [6.216, 4.89, 10.824], [2.45, 4.68, 5.995], [6.457, 4.384, 8.226], [3.416, 8.642, 6.459], [3.221, 0.674, 7.637], [8.337, 5.76, 9.424], [1.993, 8.897, 7.254], [6.089, 3.212, 7.175], [6.559, 3.804, 18.901], [8.752, 9.887, 7.52], [2.376, 6.126, 6.689], [6.188, 8.374, 8.009], [5.011, 3.895, 6.172], [3.84, 1.498, 10.093], [1.972, 4.398, 11.914], [5.556, 0.016, 12.798], [9.232, 0.253, 6.22], [7.855, 5.031, 10.77], [9.625, 9.71, 15.348], [0.744, 7.982, 7.781], [3.233, 3.182, 7.99], [9.786, 8.64, 7.692], [1.102, 7.537, 9.334], [7.53, 5.58, 8.013], [8.826, 3.444, 6.799], [0.48, 1.343, 7.838], [0.002, 1.269, 6.278], [3.533, 9.895, 5.428], [2.2, 5.393, 10.629], [3.462, 3.5, 6.391], [7.404, 2.807, 6.327], [4.726, 8.61, 7.392], [8.807, 0.345, 8.839], [3.287, 2.171, 5.484], [6.143, 9.228, 19.684], [3.953, 1.818, 8.539], [2.134, 0.398, 11.909], [2.821, 0.724, 6.031], [2.907, 3.083, 11.876], [9.991, 2.781, 5.871], [7.043, 0.647, 12.609], [9.069, 2.975, 8.341], [6.146, 5.764, 12.207], [6.768, 6.92, 7.591], [9.789, 1.638, 8.898], [0.836, 6.633, 6.851], [3.259, 1.493, 11.649], [7.237, 9.408, 7.346], [5.0, 9.613, 11.569], [10.276, 1.827, 10.416], [0.444, 3.855, 11.973], [3.229, 7.18, 5.777], [1.272, 0.677, 5.517], [7.81, 6.062, 12.102], [7.275, 2.592, 14.442], [6.018, 8.317, 9.622], [1.128, 6.533, 19.334], [5.027, 7.339, 15.296], [9.2, 5.41, 20.795], [10.088, 5.419, 24.523], [2.03, 5.424, 24.562], [7.598, 3.676, 22.754], [2.35, 2.048, 19.38], [0.882, 0.169, 24.143], [8.831, 1.902, 20.902], [10.125, 3.668, 22.565], [2.032, 8.918, 24.562], [2.312, 7.805, 16.257], [4.832, 5.43, 24.504], [10.083, 0.141, 20.348], [3.463, 8.923, 23.027], [10.198, 3.479, 20.499], [2.638, 5.356, 18.936], [3.92, 8.849, 20.933], [4.834, 1.93, 24.505], [0.84, 9.165, 20.118], [10.124, 7.17, 22.566], [4.873, 7.175, 22.545], [8.679, 5.427, 17.183], [8.834, 4.983, 14.212], [8.716, 5.426, 23.05], [10.118, 8.739, 14.144], [8.715, 1.926, 23.049], [0.883, 7.171, 24.144], [7.601, 7.178, 22.754], [6.123, 0.178, 24.137], [4.832, 8.928, 24.501], [8.336, 4.051, 15.833], [0.884, 3.67, 24.144], [2.344, 0.17, 22.744], [4.872, 3.674, 22.549], [3.657, 1.962, 20.963], [7.589, 7.65, 14.315], [3.728, 5.524, 20.74], [6.125, 3.677, 24.137], [6.29, 5.516, 20.69], [8.498, 0.124, 18.896], [7.272, 5.428, 24.567], [0.342, 6.233, 14.989], [2.347, 3.674, 22.747], [10.088, 8.926, 24.522], [7.684, 8.778, 18.267], [6.062, 1.255, 17.78], [2.034, 1.92, 24.562], [3.969, 7.034, 18.478], [6.125, 7.178, 24.134], [1.305, 3.855, 19.361], [8.967, 3.495, 18.971], [5.183, 7.233, 20.264], [7.855, 5.429, 19.124], [0.895, 1.76, 20.785], [3.464, 1.923, 23.03], [7.275, 1.93, 24.572], [7.597, 0.18, 22.755], [5.175, 3.743, 20.414], [7.272, 8.929, 24.568], [3.463, 5.425, 23.029], [4.878, 0.091, 20.458], [2.344, 7.173, 22.742], [8.715, 8.929, 23.048], [8.922, 8.988, 20.998], [10.279, 7.026, 12.248], [3.81, 3.573, 18.923], [4.871, 0.176, 22.548], [10.092, 1.92, 24.518], [10.123, 0.166, 22.563], [10.322, 7.506, 20.488], [7.571, 1.98, 19.117], [5.312, 3.604, 14.825], [4.727, 1.865, 15.388], [0.988, 3.276, 15.275], [4.054, 9.836, 16.55], [0.448, 0.197, 15.641], [5.659, 4.839, 13.391], [6.148, 1.81, 20.498], [9.341, 6.786, 13.735], [0.608, 1.748, 16.637], [6.331, 4.284, 16.152], [2.563, 2.002, 17.14], [5.667, 9.579, 14.124], [1.011, 9.073, 12.323], [9.274, 8.899, 16.689], [9.078, 7.387, 18.905], [4.373, 1.082, 17.068], [0.119, 6.986, 17.193], [6.607, 7.012, 18.715], [1.991, 5.325, 16.981], [9.372, 2.448, 16.544], [0.542, 1.148, 18.408], [1.778, 4.911, 15.144], [3.661, 0.495, 18.896], [6.59, 8.849, 16.565], [3.971, 7.955, 16.752]]}, "structure_after_r2SCAN": {"cell_angstrom": [10.5, 10.5, 30.0], "elements": "Si O O O O O Si O O O O O Si Si O Si O O O Si O O O Si O Si Si Si O O Si Si O Si Si Si O O O Si Si O Si O O Si O O O O O Si O Si O O O O Si O Si O Si O O O O O O O O O O O O O O O Hf Hf O O O O O Hf Hf Hf Hf O O O O O O O Hf O Hf Hf O Hf O Hf Hf O O O O O Hf O O O O O O Hf O O O Hf O O Hf Hf O Hf O O Hf O Hf Hf O Hf O O O O O O Hf Hf Nb O O O O O O Nb Nb O O O Ca O O Nb Ca O O O O Nb O O Nb", "tags": "1101111100111111100001001000011101100010000010000010101010100010111001111112221212212121112122112122222122211121121221121211111222122122111222111111111111111111111111111", "positions_angstrom": [[9.778, 2.949, 11.607], [2.156, 5.391, 13.254], [5.498, 1.942, 7.997], [5.306, 7.35, 12.002], [9.362, 2.111, 12.928], [3.532, 7.921, 10.225], [2.516, 6.778, 9.638], [8.398, 0.582, 14.82], [8.62, 5.064, 6.898], [3.021, 6.167, 8.204], [4.444, 1.418, 12.709], [8.476, 3.771, 11.117], [4.982, 8.388, 10.806], [7.974, 1.702, 13.72], [3.714, 4.821, 15.294], [6.334, 8.687, 15.029], [6.176, 5.088, 10.787], [2.45, 4.68, 5.995], [6.457, 4.384, 8.226], [3.416, 8.642, 6.459], [3.221, 0.674, 7.637], [8.347, 5.823, 9.403], [1.993, 8.897, 7.254], [6.089, 3.212, 7.175], [6.559, 4.298, 18.89], [8.752, 9.887, 7.52], [2.376, 6.126, 6.689], [6.188, 8.374, 8.009], [5.011, 3.895, 6.172], [3.828, 1.567, 10.096], [1.97, 4.562, 11.894], [5.565, 0.255, 12.741], [9.232, 0.253, 6.22], [7.821, 5.178, 10.774], [9.595, 10.112, 15.343], [0.744, 7.982, 7.781], [3.233, 3.182, 7.99], [9.786, 8.64, 7.692], [1.111, 7.581, 9.328], [7.53, 5.58, 8.013], [8.826, 3.444, 6.799], [0.48, 1.343, 7.838], [0.002, 1.269, 6.278], [3.533, 9.895, 5.428], [2.295, 5.572, 10.66], [3.462, 3.5, 6.391], [7.404, 2.807, 6.327], [4.726, 8.61, 7.392], [8.807, 0.345, 8.839], [3.287, 2.171, 5.484], [6.142, 9.718, 19.67], [3.953, 1.818, 8.539], [2.035, 0.647, 11.873], [2.821, 0.724, 6.031], [2.91, 3.26, 11.832], [9.991, 2.781, 5.871], [7.012, 0.993, 12.604], [9.069, 2.975, 8.341], [6.109, 5.986, 12.154], [6.768, 6.92, 7.591], [9.789, 1.638, 8.898], [0.836, 6.633, 6.851], [3.22, 1.667, 11.634], [7.237, 9.408, 7.346], [5.107, 9.832, 11.479], [10.197, 1.884, 10.434], [0.44, 4.026, 11.815], [3.229, 7.18, 5.777], [1.272, 0.677, 5.517], [7.773, 6.254, 12.065], [7.282, 2.976, 14.441], [6.082, 8.398, 9.618], [1.109, 7.008, 19.339], [5.036, 7.675, 15.331], [9.19, 5.912, 20.779], [10.106, 5.94, 24.504], [2.049, 5.946, 24.544], [7.617, 4.198, 22.736], [2.356, 2.55, 19.368], [0.901, 0.691, 24.124], [8.834, 2.413, 20.873], [10.143, 4.19, 22.547], [2.05, 9.44, 24.544], [2.302, 8.222, 16.192], [4.85, 5.952, 24.485], [10.084, 0.64, 20.326], [3.481, 9.445, 23.009], [10.192, 3.991, 20.481], [2.632, 5.85, 18.948], [3.928, 9.363, 20.917], [4.852, 2.452, 24.487], [0.825, 9.656, 20.079], [10.143, 7.692, 22.548], [4.892, 7.697, 22.527], [8.703, 5.876, 17.135], [8.899, 5.307, 14.201], [8.734, 5.948, 23.032], [10.034, 9.116, 14.14], [8.733, 2.448, 23.031], [0.901, 7.693, 24.126], [7.619, 7.7, 22.736], [6.142, 0.7, 24.119], [4.851, 9.449, 24.483], [8.367, 4.444, 15.853], [0.902, 4.192, 24.126], [2.363, 0.692, 22.726], [4.891, 4.195, 22.531], [3.668, 2.48, 20.935], [7.573, 7.924, 14.321], [3.73, 6.026, 20.732], [6.143, 4.199, 24.119], [6.294, 6.028, 20.658], [8.485, 0.616, 18.874], [7.291, 5.95, 24.548], [0.369, 6.66, 14.968], [2.365, 4.195, 22.729], [10.106, 9.448, 24.503], [7.687, 9.254, 18.239], [6.047, 1.732, 17.759], [2.052, 2.441, 24.543], [3.949, 7.516, 18.473], [6.143, 7.7, 24.116], [1.31, 4.348, 19.364], [8.98, 3.995, 18.939], [5.179, 7.747, 20.242], [7.841, 5.93, 19.106], [0.896, 2.268, 20.756], [3.482, 2.445, 23.012], [7.293, 2.451, 24.554], [7.615, 0.701, 22.737], [5.177, 4.238, 20.393], [7.29, 9.451, 24.549], [3.481, 5.947, 23.011], [4.9, 0.591, 20.445], [2.362, 7.695, 22.724], [8.733, 9.451, 23.03], [8.921, 9.499, 20.974], [10.195, 7.385, 12.228], [3.809, 4.076, 18.9], [4.89, 0.698, 22.53], [10.11, 2.442, 24.5], [10.141, 0.688, 22.544], [10.304, 8.009, 20.473], [7.586, 2.473, 19.095], [5.31, 4.022, 14.892], [4.715, 2.277, 15.363], [0.928, 3.713, 15.344], [4.063, 10.249, 16.537], [0.415, 0.603, 15.601], [5.615, 5.089, 13.35], [6.159, 2.307, 20.471], [9.332, 7.122, 13.757], [0.591, 2.138, 16.634], [6.38, 4.707, 16.176], [2.554, 2.43, 17.111], [5.677, 9.834, 14.061], [0.715, 9.499, 12.233], [9.279, 9.325, 16.702], [9.061, 7.856, 18.891], [4.36, 1.503, 17.059], [0.107, 7.414, 17.189], [6.593, 7.507, 18.676], [1.983, 5.78, 16.997], [9.341, 2.808, 16.578], [0.54, 1.581, 18.405], [1.774, 5.315, 15.175], [3.671, 0.985, 18.885], [6.609, 9.265, 16.521], [3.947, 8.373, 16.723]]}, "run_times": ["melt and quench of 2 cells with the learned potential PET-MAD, 64 runs (169 atoms): 3,051 to 6,367 s each on 4 vCPUs (AMD EPYC).", "r²SCAN relaxation, 128 runs (169 atoms): 98 to 828 s each on 16 vCPUs (AMD EPYC, Intel Xeon).", "HSE06 single point, 3 runs (169 atoms): 492 to 898 s each on 16 vCPUs (AMD EPYC, Intel Xeon)."]}